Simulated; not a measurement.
{"formula": "GdHBrCl", "space_group": "P-3m1", "property": "Mössbauer parameters", "of": {"nucleus": "155Gd"}, "method": {"name": "r²SCAN+rVV10", "program": "dft", "known_error": "In our tests its isomer shifts missed 17 measured ones by 0.02 mm/s on average, of a range of 0.7."}, "notes": ["The parameters are for atoms at rest. Velocities are for the γ ray of 86.5 keV. The coupling is eQVzz, for the ground level's tabulated quadrupole moment Q of +1270 mb (Stone, IAEA, INDC(NDS)-0833, 2021).", "The isomer shift is against a source in SmPd₃, from the density at the nucleus by a straight line that is fitted to the measured shifts of 17 sites. Thirteen of those sites are in closely related silicides, and none is in an oxide. In our tests on three metals, Vzz was 0.4 to 1.6 times the measured one.", "Spin–orbit coupling is left out, which can move the gradients at and beside Gd. In our tests it moved some heavy elements' by next to nothing, and Bi's in Bi₂Se₃ by over half.", "The gradients are those of the magnetic state, whose order, uneven filling of the orbitals or slight distortion can give a site a gradient or an asymmetry that the structure's symmetry forbids.", "The remaining notes are on the crystal's structure and ground state.", "The gap of a halide in r²SCAN+rVV10 is typically 25 to 35% too narrow, by our tests.", "r²SCAN+rVV10 can choose the wrong magnetic order, or give one to a crystal that really has none."], "structure": {"cell": {"a": 3.824, "c": 13.444}, "sites": [["Gd", "2c", 0, 0, 0.2379], ["H", "2d", "1/3", "2/3", 0.2394], ["Br", "2d", "1/3", "2/3", 0.6178], ["Cl", "2d", "1/3", "2/3", 0.8911]], "relaxed_in": "r²SCAN+rVV10", "starting_structure": "a calculated one from the Open Quantum Materials Database"}, "values": {"sites": {"Gd": {"isomer_shift_mm_per_s": 0.6, "quadrupole_coupling_mm_per_s": 4.96, "Vzz_1e21_V_per_m2": 11.3, "asymmetry": 0.0, "Vzz_axis": "along c"}}}, "ground_state": {"method": "r²SCAN+rVV10", "program": "dft", "energy_above_hull_meV_per_atom": 0, "magnetic_order": "antiferromagnetic"}, "notes_on_the_results": {"notes": ["No hyperfine field is given, since in our tests at Eu and Gd its contact part was 3 to 8 times the whole measured field."]}, "run_times": {"this_property": ["r²SCAN+rVV10 single point with electric field gradients (32 atoms, 72 k-points, spin-polarised): 98 s on 16 vCPUs (Intel Xeon)."]}}